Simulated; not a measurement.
{"formula": "Zr3NbCu2", "space_group": "P4/mmm", "property": "magnetic ground state among collinear orders", "method": {"name": "r²SCAN", "program": "dft", "known_error": "On metals with no moment on V to Ni or in an f shell in our tests, it told rightly whether a magnet has a net moment or is an antiferromagnet in 4 of 7, gave moments to 7 of 18 that have no magnetic order, and made weak magnets' moments several times too large. Its competing phases and elements may have used any of our builds. Put on one zero, their energies agreed within 0.13 meV per atom in nine of ten, but about one magnetic run in fifty ended in another state."}, "notes": ["The moments are spins alone, and a site's is that within a sphere whose radius is about 0.4 of its atom's shortest bond.", "A label such as Zr1 counts that element's sites, in the structure's order.", "r²SCAN can give a metal moments that are too large, or that the real one lacks, and can choose the wrong order."], "caution": "Some of these results are doubtful; see the notes after them.", "values": {"magnetic_order": "antiferromagnetic", "kind_of_order_is_decided_in_this_method": false, "net_moment_μB_per_formula_unit": 0.0, "site_moments_μB": {"Zr1": [0.44, -0.44], "Zr2": [0.03, -0.03], "Cu": [0.06, -0.06]}, "list_of_orders": [{"order": "the ground state's order (spins opposed in none of the Zr1–Zr1 pairs at 3.29 Å, none at 4.66 Å and all at 10.18 Å)", "energy_meV_per_magnetic_atom": -1.0}, {"order": "spins opposed in none of the Zr1–Zr1 pairs at 3.29 Å, none at 4.66 Å and half at 10.18 Å", "energy_meV_per_magnetic_atom": -0.8}, {"order": "parallel spins", "energy_meV_per_magnetic_atom": 0}, {"order": "spins opposed in 1/4 of the Zr1–Zr1 pairs at 3.29 Å, half at 4.66 Å and none at 10.18 Å", "energy_meV_per_magnetic_atom": 18.3}]}, "structure": {"cell": {"a": 3.294, "c": 10.177}, "sites": [["Zr", "1a", 0, 0, 0], ["Zr", "2g", 0, 0, 0.3234], ["Nb", "1d", 0.5, 0.5, 0.5], ["Cu", "2h", 0.5, 0.5, 0.1662]], "relaxed_in": "r²SCAN", "starting_structure": "a calculated one from the Alexandria database"}, "ground_state": {"method": "r²SCAN", "program": "dft", "energy_above_hull_meV_per_atom": 88}, "notes_on_the_results": {"notes": ["By their coarse meshes of k-points, the list's energies can be several meV off.", "In a separate calculation of its elastic constants at 0 K, a strain lowered the structure's energy, so it came out mechanically unstable. These values are for it undistorted.", "The magnetic order is undecided, since the lowest states are too close to rank with confidence. One of them has a net moment of 0.9 μB per formula unit, and the values are for another. Spins are parallel out to 9.88 Å, and opposed in all of the Zr1–Zr1 pairs at 10.18 Å and in none at 10.42 Å. The spins form alternating (001) layers, 10.2 Å apart.", "This is the lowest state found from ten collinear starts. The list's distances and energies, per magnetic atom, are from rougher runs with fewer k-points, on the structure relaxed from parallel spins. With the full k-points, and relaxed only where that promised a gain, this state lies 1.1 meV per magnetic atom below parallel spins. Relaxing this order promised next to no gain, so its structure is the one to which the parallel start relaxed. The list leaves out further states, from +30 up. The atoms that count as magnetic here are 1/3 of the Zr."]}}